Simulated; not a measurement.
{"formula": "GaSi3C3N", "space_group": "Pm", "property": "surface energy and band edges", "of": {"face": "(0 1 1)", "terminations": ["GaSiC2, with Si2CN at 0.89 Å beneath it as cut", "Si2CN, with GaSiC2 at 0.89 Å beneath it as cut"]}, "method": {"name": "r²SCAN on a slab", "program": "dft"}, "notes": ["The cut breaks 9.6 Si–C (1.86 to 1.90 Å) and 3.2 Ga–N (1.99 Å) bonds per nm², for the two new faces together.", "The slab's two sides differ, so its energy and stress are their means, and any pair of numbers is in the order of the terminations.", "The slab is bare and stoichiometric. A learned potential (PET-OMat) chose its cut.", "The remaining notes are on the crystal's structure and ground state.", "The gap in r²SCAN is typically 20 to 30% too narrow, by our tests."], "caution": "Some of these results are doubtful; see the notes after them.", "values": {"mean_surface_energy_J_per_m2": null, "ionisation_energy_eV": null, "electron_affinity_eV": null}, "structure": {"cell": {"a": 5.072, "b": 3.092, "c": 5.364, "beta": 90.24}, "sites": [["Ga", "1a", 0, 0, 0], ["Si", "1a", 0.4933, 0, 0.6675], ["Si", "1b", 0.5005, 0.5, 0.1738], ["Si", "1b", 0.9893, 0.5, 0.5014], ["C", "1a", 0.3956, 0, 0.0061], ["C", "1a", 0.8629, 0, 0.652], ["C", "1b", 0.3637, 0.5, 0.5009], ["N", "1b", 0.8582, 0.5, 0.1903]], "relaxed_in": "r²SCAN", "starting_structure": "a calculated one from the Alexandria database", "slab": {"atoms": 48, "thickness_A": 16.1, "surface_cell": {"a": 5.07, "b": 6.19, "gamma": 90.2}}}, "ground_state": {"method": "r²SCAN", "program": "dft", "energy_above_hull_meV_per_atom": 43, "magnetic_order": "none"}, "notes_on_the_results": {"notes": ["As cut, the slab has an electric field inside, from a polar cut or from charge that passes between its sides, and it wasn't relaxed. Another termination of this face needn't have one. Such a field tilts a slab's levels, and makes its energy depend on its thickness. So its figures are unreliable, and none is given as a value."], "on_the_method": {"known_error": "None applies, since it gives no value."}}, "run_times": {"this_property": ["The learned potential PET-OMat, first guess at the structure, which DFT may not use (8 atoms): 9 s on 4 vCPUs (AMD EPYC).", "The learned potential PET-OMat, screening and relaxations of candidate slabs, 6 runs (at most 128 atoms): from 41 s (1 face) to 7.3 min (13 faces) on 16 vCPUs, summing to 13 min.", "r²SCAN single point, 10 runs: from 7 s (8 atoms, 147 k-points) to 95 s (32 atoms, 28 k-points, cell with vacuum) on 4 vCPUs (Intel Xeon), summing to 5.8 min.", "r²SCAN single point, 19 runs: from 15 s (24 atoms, 144 k-points, cell with vacuum) to 2.5 min (80 atoms, 72 k-points, cell with vacuum) on 16 vCPUs, summing to 17 min.", "r²SCAN relaxation in a fixed cell, 3 runs (cell with vacuum): from 15 s (24 atoms, 18 k-points, 8 steps) to 60 s (40 atoms, 60 k-points, 6 steps) on 16 vCPUs (Intel Xeon), summing to 1.7 min.", "HSE06 single point with band energies (8 atoms, 72 k-points, bands at 4 k-points): 7 s on 16 vCPUs (AMD EPYC).", "r²SCAN single point with band energies, 2 runs (8 atoms, bands at 1 k-point): 14 s (72 k-points) and 15 s (105 k-points) on 4 vCPUs (Intel Xeon).", "HSE06 single point (24 atoms, 21 k-points, cell with vacuum): 58 s on 16 vCPUs (Intel Xeon).", "Together these used 9.1 vCPU-hours.", "These runs were for 7 cuts of its faces together."]}}